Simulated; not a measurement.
{"formula": "FeV2O4", "space_group": "Fd-3m", "property": "the elastic constants, and the bulk, shear and Young's moduli", "method": {"name": "small strains, starting from the crystal as relaxed in AM05", "program": "VASP 6.6.1", "run_in": "AM05", "as_run": ["VASP strained the relaxed crystal, in AM05."], "in_general": "The cell is strained slightly along each independent direction, its atoms are relaxed, and the elastic constants are read from the stresses, in the ground state's own method and magnetic order. The moduli are Hill's means for a dense polycrystal at 0 K. They say how a perfect crystal gives at first, and nothing of when it yields or breaks. Our DFT code, VASP or ABINIT gives the forces and stresses, and our own scripts fit the constants to them. Outside our DFT code they also relax the atoms, and they correct VASP's stress for its cutoff.", "caveats": ["The ground state's runs didn't search the filling of the open d or f shell, so a state of lower energy, perhaps with a gap, may have been missed."]}, "notes": ["VASP strained the relaxed crystal, in AM05."], "structure": {"origin_choice": 2, "cell": {"a": 8.294}, "sites": [["Fe", "8a", 0.125, 0.125, 0.125], ["V", "16d", 0.5, 0.5, 0.5], ["O", "32e", 0.2587, 0.2587, 0.2587]], "relaxed_in": "AM05", "starting_structure": "a measured one from the Crystallography Open Database"}, "values": {"bulk_modulus_in_GPa": 180, "shear_modulus_in_GPa": 48, "Young's_modulus_in_GPa": 132}, "notes_on_the_results": {"notes": ["Elastic constants in GPa (atoms relaxed under strains of about 2%): C₁₁ = 234, C₁₂ = 154, C₄₄ = 53.9.", "A polycrystal, by Hill's mean: bulk modulus 180 GPa, shear modulus 47.9 GPa, Young's modulus 132 GPa, Poisson's ratio 0.38."]}, "run_times": {"this_calculation": ["The learned potential PET-OMat, finite-difference Hessian to precondition DFT's relaxation, 3 runs (14 atoms): 7 to 9 s each on 4 vCPUs (Intel Xeon), summing to 24 s.", "VASP, AM05 relaxation in a fixed cell for the elastic constants, 3 runs (14 atoms, 10×10×10 k-mesh, spin-polarised): from 8.0 min (3 steps) to 60 min (5 steps) on 16 vCPUs, summing to 1.9 h.", "Together these used 31 vCPU-hours."]}}